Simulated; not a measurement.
{"formula": "GeSiON2", "space_group": "P2_1", "property": "second-order optical susceptibility", "method": {"name": "r²SCAN perturbation theory to third order, for the electrons at low frequency with the ions held", "program": "The DFT code, with our own scripts for the figures over directions", "known_error": "In our tests on 17 crystals with gaps over 1.5 eV in r²SCAN, a main entry was typically 15% from the one measured with infrared light and at worst 3 times it, in NaNO₂, and small entries were far rougher."}, "notes": ["The response has local fields but no excitons, and keeps r²SCAN's own gap, which is about 4.5 eV on its k-mesh, though a mesh can miss the band edges.", "d is half of χ⁽²⁾, in Voigt's notation with x along a, y along b and z normal to both. Symmetry, and Kleinman's at low frequency, gives the entries that aren't listed, and all change sign in the inverted crystal.", "A powder's d is Kurtz and Perry's root mean square over orientations, which ignores phase matching. The largest d is a size, without its sign.", "Miller's ratio is the powder's d over the cube of the mean linear susceptibility.", "The remaining notes are on the crystal's structure and ground state.", "The gap in r²SCAN is typically 20 to 30% too narrow, by our tests."], "values": {"powder_d_pm_per_V": 1.57, "largest_d_with_pump_and_harmonic_polarised_alike_pm_per_V": 2.66, "light_polarised_for_that_d": "along b", "d_pm_per_V": {"d22": 2.66, "d16": -1.84, "d23": -1.06, "d14": -0.14}, "refractive_indices_for_light_polarised": {"at θ = 57° from z and φ = 180° from x": 1.806, "at θ = 33° from z and φ = 0° from x": 1.878, "along b": 1.913}, "miller_ratio_pm_per_V": 0.103}, "structure": {"cell": {"a": 5.355, "b": 4.981, "c": 5.374, "beta": 116.65}, "sites": [["Ge", "2a", 0.0245, 0, 0.177], ["Si", "2a", 0.3326, 0.4985, 0.4774], ["O", "2a", 0.2353, 0.4326, 0.7171], ["N", "2a", 0.0929, 0.3566, 0.1696], ["N", "2a", 0.3498, 0.8371, 0.4203]], "relaxed_in": "r²SCAN", "starting_structure": "a calculated one from the Materials Project"}, "ground_state": {"method": "r²SCAN", "program": "dft", "energy_above_hull_meV_per_atom": 50, "magnetic_order": "none"}, "run_times": {"this_property": ["r²SCAN DFPT Raman tensors and χ⁽²⁾ with their ground state (10 atoms, 36 k-points, 80-point k-mesh for the density and further k-points of its own for the field's response): 46 s on 16 vCPUs (Intel Xeon)."]}}